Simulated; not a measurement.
{"formula": "KNaRuO4", "space_group": "P2_1/m", "property": "refractive index and optical absorption", "method": {"name": "r²SCAN by independent particles, moved to HSE06's gap, without excitons, local fields, phonons or spin–orbit coupling", "program": "dft", "known_error": "We have no test on magnets, and in our tests on 54 other crystals with direct gaps over 1.2 eV, it missed the refractive index measured below the gap by 3% on average."}, "notes": ["The onsets share the error of HSE06's gap. In our one test on a magnet of a 4d or 5d metal HSE06's gap was about 2 eV wider than the measured one, and in 44 magnetic insulators of 3d metals it missed by 0.7 eV on average.", "The remaining notes are on the crystal's structure and ground state.", "r²SCAN can choose the wrong magnetic order, or give one to a crystal that really has none."], "caution": "Some of these results are doubtful; see the notes after them.", "values": {"refractive_index_at_long_wavelengths": 1.86, "electronic_permittivity": 3.45, "refractive_index_at_589_nm": 1.94, "refractive_index_at_589_nm_by_polarisation": {"nearly perpendicular to the ac plane": 1.9, "at 6° from c": 1.92, "nearly perpendicular to the bc plane": 2.01}, "birefringence_at_long_wavelengths": 0.099, "birefringence_at_589_nm": 0.109, "abbe_number": null, "onset_of_direct_absorption_at_1_per_μm_eV": 2.68, "onset_above_band_gap_eV": 0.05, "onset_of_direct_absorption_at_10_per_μm_eV": 2.83, "direct_absorption_at_589_nm_per_μm": 0, "efficiency_of_an_ideal_solar_cell_0.5_μm_thick_by_direct_absorption_percent": 7.2}, "structure": {"cell": {"a": 5.971, "b": 5.932, "c": 7.096, "beta": 107.22}, "sites": [["K", "2e", 0.2294, 0.25, 0.4459], ["Na", "2e", 0.3144, 0.25, 0.961], ["Ru", "2e", 0.77, 0.25, 0.833], ["O", "2e", 0.9502, 0.25, 0.0781], ["O", "2e", 0.9409, 0.25, 0.6683], ["O", "4f", 0.4342, 0.5219, 0.2121]], "relaxed_in": "r²SCAN", "starting_structure": "a calculated one from the Alexandria database"}, "ground_state": {"method": "r²SCAN", "program": "dft", "energy_above_hull_meV_per_atom": 74, "magnetic_order": "antiferromagnetic"}, "notes_on_the_results": {"notes": ["Every transition is moved up by 1.33 eV, which makes the least direct gap 2.64 eV, as in HSE06. That is also its band gap, to within 0.02 eV.", "The transition across r²SCAN's least direct gap is forbidden or nearly so: its Kane energy 2|p|²/m is under 0.01 eV. The first transition at that point whose mean Kane energy is 1 eV or more lies 2.18 eV higher.", "The polarisations' onsets lie close together: their spread, from where one reaches 1 per μm to where all do, is 0.06 eV.", "Up to 10 eV, the mean ε₂, smoothed by 0.1 eV, has 6 peaks, of which the lowest in energy and the most prominent are 0.98 at 2.9 eV, 4.3 at 4.9 eV, 4.1 at 6.7 eV and 5.3 at 8.1 eV.", "The mean index rises by 0.1167 from 656 to 486 nm, for an Abbe number of 8.1, which doesn't count, since the crystal absorbs at or near those wavelengths.", "Sunlight (AM1.5G) offers 4.8 mA/cm² above the band gap of 2.63 eV, of which a film 500 nm thick on a mirror, with no reflection at its front, absorbs 3.4. With only the radiative loss of a perfect absorber with that gap, a film's efficiency would be 7.2%. That is as uncertain as the absorption near the edge.", "The shift exceeds the gap that it corrects, so the strength of the absorption near the edge is uncertain. Where that absorption is strong, the index is uncertain too, even at long wavelengths. In a magnet one shift for all transitions is crude, and those within an ion's own shell, which colour many such crystals, are missing.", "The remaining notes are on the crystal's structure and ground state.", "Without a U, the gap in r²SCAN of a compound with moments on an open d shell can be several times too narrow.", "The ground state leaves out spin–orbit coupling, which is strong on Ru, and can change or remove the moments, and with them the order and any gap."]}, "run_times": {"this_property": ["HSE06 single point with band energies (28 atoms, 18 k-points, bands at 7 k-points, spin-polarised): 2.0 min on 16 vCPUs (Intel Xeon).", "r²SCAN single point with independent-particle optics (28 atoms, 100 k-points, 233 bands, k·p interpolation between the k-points, spin-polarised): 3.7 min on 16 vCPUs (Intel Xeon).", "r²SCAN single point with independent-particle optics (28 atoms, 100 k-points, 1 k-point for the optics, 58 empty bands, spin-polarised): 61 s on 16 vCPUs (Intel Xeon).", "Together these used 1.8 vCPU-hours."]}}